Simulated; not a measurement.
{"formula": "Mg2V2O7", "space_group": "P-1", "property": "electric field gradients and quadrupole couplings", "method": {"name": "r²SCAN", "program": "dft", "known_error": "In our tests on 74 crystals, 83 quadrupole couplings of various elements lay typically 10% from the measured ones, and within 25% four times in five, though small ones can be far off."}, "notes": ["The gradients are for atoms at rest. Vzz is the tensor's principal value of largest size. A coupling is the size of eQVzz/h, for the isotope's tabulated quadrupole moment Q (Stone, IAEA, INDC(NDS)-0833, 2021). A site's number counts its element's sites in the structure's order.", "The remaining notes are on the crystal's structure and ground state.", "A real form can lie above another if it is made at high pressure or temperature. DFT can also misrank two forms, as r²SCAN puts rutile above anatase, and hcp Co above bcc.", "In our tests on thirteen oxides of pentavalent V, the gap in r²SCAN was from 13% narrower than the measured one to 30% wider, and more often wider."], "caution": "Some of these results are doubtful; see the notes after them.", "structure": {"cell": {"a": 4.93, "b": 5.406, "c": 10.592, "alpha": 101.01, "beta": 102.39, "gamma": 98.56}, "sites": [["Mg", "2i", 0.012, 0.2896, 0.084], ["Mg", "2i", 0.074, 0.2869, 0.5832], ["V", "2i", 0.3575, 0.2906, 0.8634], ["V", "2i", 0.4621, 0.1523, 0.3598], ["O", "2i", 0.1323, 0.4598, 0.7862], ["O", "2i", 0.1925, 0.0783, 0.9329], ["O", "2i", 0.2094, 0.0543, 0.4378], ["O", "2i", 0.2642, 0.6148, 0.5402], ["O", "2i", 0.2929, 0.5812, 0.0448], ["O", "2i", 0.3172, 0.2636, 0.2344], ["O", "2i", 0.3982, 0.1195, 0.7095]], "relaxed_in": "r²SCAN", "starting_structure": "a measured one from the Crystallography Open Database"}, "values": {"sites": {"Mg1": {"Vzz_1e21_V_per_m2": 0.79, "asymmetry": 0.88, "isotope": "25Mg", "quadrupole_coupling_size_MHz": 3.81, "highest_NQR_line_MHz": 1.03}, "Mg2": {"Vzz_1e21_V_per_m2": 0.91, "asymmetry": 0.91, "isotope": "25Mg", "quadrupole_coupling_size_MHz": 4.38, "highest_NQR_line_MHz": 1.17}, "V1": {"Vzz_1e21_V_per_m2": 8.59, "asymmetry": 0.52, "Vzz_axis": "at 90° to its shortest bond (to O)", "isotope": "51V", "quadrupole_coupling_size_MHz": 10.8, "highest_NQR_line_MHz": 2.25}, "V2": {"Vzz_1e21_V_per_m2": 4.04, "asymmetry": 0.4, "Vzz_axis": "towards a neighbouring O", "isotope": "51V", "quadrupole_coupling_size_MHz": 5.08, "highest_NQR_line_MHz": 1.07}, "O1": {"Vzz_1e21_V_per_m2": 2.95, "asymmetry": 0.8, "isotope": "17O", "quadrupole_coupling_size_MHz": 1.83, "highest_NQR_line_MHz": 0.5}, "O2": {"Vzz_1e21_V_per_m2": -3.09, "asymmetry": 0.53, "isotope": "17O", "quadrupole_coupling_size_MHz": 1.92, "highest_NQR_line_MHz": 0.547}, "O3": {"Vzz_1e21_V_per_m2": -3.15, "asymmetry": 0.6, "isotope": "17O", "quadrupole_coupling_size_MHz": 1.95, "highest_NQR_line_MHz": 0.552}, "O4": {"Vzz_1e21_V_per_m2": 2.47, "asymmetry": 0.7, "isotope": "17O", "quadrupole_coupling_size_MHz": 1.53, "highest_NQR_line_MHz": 0.425}, "O5": {"Vzz_1e21_V_per_m2": -3.14, "asymmetry": 0.7, "isotope": "17O", "quadrupole_coupling_size_MHz": 1.94, "highest_NQR_line_MHz": 0.54}, "O6": {"Vzz_1e21_V_per_m2": -2.56, "asymmetry": 0.49, "isotope": "17O", "quadrupole_coupling_size_MHz": 1.58, "highest_NQR_line_MHz": 0.455}, "O7": {"Vzz_1e21_V_per_m2": 4.07, "asymmetry": 0.15, "isotope": "17O", "quadrupole_coupling_size_MHz": 2.52, "highest_NQR_line_MHz": 0.753}}}, "ground_state": {"method": "r²SCAN", "program": "dft", "energy_above_hull_meV_per_atom": 9, "magnetic_order": "none"}, "notes_on_the_results": {"notes": ["By Löwdin's projections, V1's d orbitals hold 3.22 electrons, and dxy + dx²−y² − (dxz + dyz)/2 − dz² is +0.21, with z along the axis of Vzz; V2's d orbitals hold 3.25 electrons, and dxy + dx²−y² − (dxz + dyz)/2 − dz² is +0.15, with z along the axis of Vzz. These counts move charge from anions to cations, so they compare only between sites with like neighbours, and to about 0.03 electron. A positive imbalance makes Vzz more positive, but uneven p orbitals, which aren't counted, often outweigh it.", "Where the asymmetry is near 1, Vzz's sign and axis say little.", "The remaining notes are on the crystal's structure and ground state.", "The crystal lies 9 meV per atom above another structure of this formula, a measured one (COD 9009746) in space group P2_1/c."]}, "run_times": {"this_property": ["r²SCAN single point with electric field gradients (22 atoms, 168 k-points): 18 s on 16 vCPUs (Intel Xeon).", "r²SCAN single point (22 atoms, 168 k-points): 30 s on 16 vCPUs (Intel Xeon).", "Together these used 13 vCPU-minutes."]}}